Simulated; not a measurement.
{"formula": "CaHfTeO6", "space_group": "P-31c", "property": "dielectric response", "method": {"name": "r²SCAN perturbation theory, at 0 K", "program": "dft", "known_error": "In our tests against measurements, in r²SCAN, electronic permittivities under 5, in transition metals' compounds, were typically 10% off (4 crystals), and static ones under 20 were 4% off (85, mostly measured at room temperature)."}, "notes": ["The indices and the reflectance, at normal incidence, hold well below the gap and above the vibrations, and the polarisability is by Clausius and Mossotti's relation. A single permittivity is a mean over directions, and the single index and the reflectance follow from the mean electronic permittivity. The principal indices are listed lowest first, and the birefringence is their spread.", "Tensors have x along a and y in the plane of a and b, and a Born tensor is that of the atom at its site's listed position, with a row for each direction of the field.", "The listed frequencies are harmonic, at Γ and transverse, with each degenerate set given once. Stability away from Γ wasn't calculated.", "The values leave out spin–orbit coupling.", "The remaining notes are on the crystal's structure and ground state.", "The gap in r²SCAN is typically 20 to 30% too narrow, by our tests."], "values": {"static_permittivity": 11.1, "electronic_permittivity": 3.48, "ionic_permittivity": 7.6, "refractive_index": 1.87, "principal_refractive_indices": [1.713, 1.938, 1.938], "birefringence": 0.226, "reflectance_below_the_gap": 0.091, "electronic_polarisability_Å3_per_formula_unit": 13.2, "static_permittivity_tensor": [[12.1, 0, 0], [0, 12.1, 0], [0, 0, 8.95]], "electronic_permittivity_tensor": [[3.76, 0, 0], [0, 3.76, 0], [0, 0, 2.93]], "born_charges_e": [{"site": "Ca", "mean": 2.64, "tensor": [[2.51, -0.06, 0], [0.06, 2.51, 0], [0, 0, 2.92]]}, {"site": "Hf", "mean": 4.71, "tensor": [[5.57, 0, 0], [0, 5.57, 0], [0, 0, 2.97]]}, {"site": "Te", "mean": 4.81, "tensor": [[5.5, 0, 0], [0, 5.5, 0], [0, 0, 3.44]]}, {"site": "O", "mean": -2.03, "tensor": [[-2.68, -0.53, 0.3], [-0.41, -1.84, -0.35], [0.25, -0.43, -1.55]]}], "infrared_active_frequencies_cm-1": [94, 171, 182, 188, 194, 250, 260, 339, 455, 506, 514, 565, 596, 646], "permittivity_that_each_adds": [0.53, 0.0, 0.85, 0.5, 0.57, 1.73, 0.15, 0.69, 1.53, 0.3, 0.38, 0.07, 0.17, 0.13], "other_optical_frequencies_cm-1": [64, 76, 115, 218, 255, 260, 266, 317, 339, 350, 466, 510, 534, 574, 645, 648, 649, 684, 686, 691], "highest_polar_longitudinal_frequency_cm-1": 725}, "structure": {"cell": {"a": 5.349, "c": 9.855}, "sites": [["Ca", "2b", 0, 0, 0], ["Hf", "2c", "1/3", "2/3", 0.25], ["Te", "2d", "2/3", "1/3", 0.25], ["O", "12i", 0.0223, 0.3794, 0.641]], "relaxed_in": "r²SCAN", "starting_structure": "a calculated one from the Alexandria database"}, "ground_state": {"method": "r²SCAN", "program": "dft", "energy_above_hull_meV_per_atom": 27, "magnetic_order": "none"}, "notes_on_the_results": {"notes": ["Of the 7.60 that the ions add to the mean permittivity, 1.73 comes from the vibration at 250 cm⁻¹ (kinetic energy 40% O, 36% Hf and 16% Te), 1.53 from that at 455 cm⁻¹ (88% O and 11% Te) and 0.85 from that at 182 cm⁻¹ (60% Ca and 34% O). The lowest vibration that adds 0.1 or more is at 94 cm⁻¹ (49% Hf, 36% Te and 15% O), and adds 0.53. The polar vibrations' mean frequency, weighted by what each adds and taken over inverse squares, is 217 cm⁻¹.", "The lowest optical vibration's kinetic energy is 48% Hf, 30% Te and 21% O, and the highest one's 100% O.", "The structure's symmetry forbids piezoelectricity."]}, "run_times": {"this_property": ["r²SCAN DFPT Γ-point phonons, permittivity and Born charges with their ground state (18 atoms, 48 k-points, further k-points of its own for the field's response): 46 s on 16 vCPUs (Intel Xeon)."]}}